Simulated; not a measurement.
{"formula": "BaMg5Au2", "space_group": "Immm", "property": "relaxed structure and formation energy", "method": {"name": "r²SCAN", "program": "our DFT code", "known_error": "On alloys and other crystals with few anions or none in our tests, it missed measured formation enthalpies by 0.05 eV per atom and volumes by 1.5% on average. Its competing phases and elements may have used any of our builds. Put on one zero, their energies agreed within 0.13 meV per atom in nine of ten, but about one magnetic run in fifty ended in another state."}, "notes": ["A learned potential took the relaxation's first steps, and DFT finished it. No distortion of lower symmetry was looked for, except any that an order of spins or orbitals brings, so the crystal may be unstable against one.", "The values with spin–orbit coupling rest on a further run, with no atom moved. All the others leave it out. In our tests on six compounds, our DFT code and VASP differed by 0.01 eV per atom on average in the coupling's effect on the formation energy.", "The hull is built from a list of measured and predicted phases of these elements, in the same method. Most of those were relaxed by a learned potential and then loosely by DFT, which in a few left the potential's cell as it was.", "In our tests the cohesive energies of 22 transition metals missed by 0.4 eV per atom on average, and a compound carries its elements' errors in proportion.", "The states at the Fermi level are averaged over about 0.1 eV.", "A label such as Mg1 counts that element's sites, in the structure's order.", "The formation energy is relative to bcc Ba, hcp Mg and fcc Au.", "Our list of phases has no other structure of this formula, so none was compared."], "values": {"formation_energy_eV_per_atom": -0.457, "energy_above_hull_meV_per_atom": 3, "cohesive_energy_eV_per_atom": 2.64, "band_gap_eV": 0.0, "states_at_fermi_level_per_eV_per_atom": 0.57, "unenhanced_sommerfeld_coefficient_mJ_per_K2_per_mol_of_atoms": 1.34, "density_g_per_cm3": 5.46, "volume_Å3_per_atom": 24.8, "magnetic_order": "none", "formation_energy_with_spin_orbit_eV_per_atom": -0.474, "band_gap_with_spin_orbit_eV": 0.0, "states_at_fermi_level_with_spin_orbit_per_eV_per_atom": 0.55, "dimensions_of_bonding": 3, "is_polar": false, "nearest_neighbours_Å": {"Mg–Au": 2.69, "Ba–Au": 3.53}, "neighbours": {"Ba": "4 Au at 3.53 Å, 14 Mg (8 at 3.85, 4 at 3.96 and 2 at 4.13 Å) and 2 Ba at 4.41 Å", "Mg1": "2 Au at 2.69 Å (180° apart), 8 Mg at 3.22 Å and 2 Ba at 4.13 Å", "Mg2": "3 Au (1 at 2.78 and 2 at 2.83 Å), 6 Mg at 3.04 to 3.57 Å and 3 Ba (2 at 3.85 and 1 at 3.96 Å)", "Au": "7 Mg (1 at 2.69, 2 at 2.78 and 4 at 2.83 Å) and 2 Ba at 3.53 Å"}, "lowest_mixture_of_other_formulas": [{"formula": "BaMg4Au2", "space_group": "P4_2/mnm", "share_of_atoms": 0.7, "formation_energy_eV_per_atom": -0.519, "structure_is_from": "Alexandria"}, {"formula": "BaMg9Au2", "space_group": "I4_1/amd", "share_of_atoms": 0.3, "formation_energy_eV_per_atom": -0.321, "structure_is_from": "Alexandria"}], "energy_above_that_mixture_meV_per_atom": 3}, "structure": {"cell": {"a": 4.415, "b": 8.251, "c": 10.892}, "sites": [["Ba", "2a", 0, 0, 0], ["Mg", "2d", 0.5, 0, 0.5], ["Mg", "8l", 0, 0.1844, 0.3359], ["Au", "4j", 0.5, 0, 0.253]], "relaxed_in": "r²SCAN", "before_relaxation": {"source": "a calculated one from the Alexandria database", "space_group": "Immm", "cell": {"a": 4.488, "b": 8.241, "c": 10.901}, "sites": [["Ba", "2a", 0, 0, 0], ["Mg", "2d", 0.5, 0, 0.5], ["Mg", "8l", 0, 0.1851, 0.3392], ["Au", "4j", 0.5, 0, 0.2524]]}}, "notes_on_the_results": {"notes": ["The relaxed crystal is itself among the listed phases, one from Alexandria.", "No moments survive from a start with parallel spins."]}, "run_times": {"relaxation_and_ground_state": ["The learned potential PET-MAD, first guess at the structure, which DFT may not use (8 atoms): 12 s on 4 vCPUs (Intel Xeon).", "Our DFT code, r²SCAN single point, 4 runs (8 atoms): from 9 s (45 k-points, spin-polarised) to 25 s (540 k-points) on 4 vCPUs, summing to 66 s.", "Our DFT code, r²SCAN relaxation (8 atoms, 288 k-points, 4 steps): 13 s on 4 vCPUs (Intel Xeon 6975P-C).", "Our DFT code, r²SCAN single point with band energies (8 atoms, 288 k-points, bands at 193 k-points): 42 s on 4 vCPUs (Intel Xeon 6975P-C).", "Our DFT code, r²SCAN single point with density of states (8 atoms, 128 k-points, 1,024-point k-mesh for the density of states): 18 s on 4 vCPUs (Intel Xeon 6975P-C).", "Our DFT code, r²SCAN+SOC single point with density of states (8 atoms, 128 k-points, 1,024-point k-mesh for the density of states): 40 s on 4 vCPUs (AMD EPYC 9R45).", "Together these used 13 vCPU-minutes."]}}